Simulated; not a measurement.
{"formula": "Zr2Ni2AlBi", "space_group": "I-42d", "property": "spin–orbit splittings at the band edges", "method": {"name": "r²SCAN with spin–orbit coupling", "program": "dft", "known_error": "In our tests on 11 semiconductors with no atom heavier than tellurium, r²SCAN's split-off energies were typically 5% under the measured ones (in Carrier and Wei, arXiv:cond-mat/0403409), while its gaps are usually too narrow, and its spin splittings have had only one test against measurement (Sakano et al., arXiv:1205.3005)."}, "notes": ["The bands, and so the gap, were made self-consistent with spin–orbit coupling, with no atom moved.", "Coordinates of k are in the reciprocal axes of the conventional cell.", "The remaining notes are on the crystal's structure and ground state.", "In an intermetallic compound, boride, carbide or silicide of a transition metal, the gap in r²SCAN can be too wide as well as too narrow."], "values": {"r²SCAN_gap_without_the_coupling_eV": 0.69, "r²SCAN_gap_with_the_coupling_eV": 0.67, "valence_top_at": "near k = (0.13, 0, 0.21)", "conduction_bottom_at": "near k = (0.02, 0, 0.02)", "valence_spin_splitting_meV": 12, "conduction_spin_splitting_meV": 12, "conduction_spin_splitting_coefficient_α_eV_Å": 0.27}, "structure": {"cell": {"a": 6.09, "c": 12.172}, "sites": [["Zr", "8c", 0, 0, 0.2425], ["Ni", "8d", 0.2361, 0.25, 0.125], ["Al", "4a", 0, 0, 0], ["Bi", "4b", 0, 0, 0.5]], "relaxed_in": "r²SCAN", "starting_structure": "a calculated one from the Open Quantum Materials Database"}, "ground_state": {"method": "r²SCAN", "program": "dft", "energy_above_hull_meV_per_atom": 0, "magnetic_order": "none"}, "notes_on_the_results": {"notes": ["Without the coupling, neither edge is a threefold level that lies clear of the other bands, so no split-off energy is given.", "Spins at the valence edge: the band's two branches lie 12 meV apart. The edge lies 0.168 Å⁻¹ from Γ, where time reversal makes them meet, and 7.0 meV higher than the band there. The mean of the two branches is higher at the edge too, and without the coupling the edge already lies 0.18 Å⁻¹ from Γ. So it has been moved by something besides the splitting, and no linear coefficient describes it. Close to Γ the band's branches part by 2αk, with α of 0.21 eV Å across [0 0 1] and next to nothing along it, which doesn't count as the edge's.", "Spins at the conduction edge: the band's two branches lie 12 meV apart. The edge lies 0.024 Å⁻¹ from Γ, where time reversal makes them meet, and 1.7 meV lower than the band there. Near Γ they part by 2αk, with a linear coefficient α of 0.27 eV Å across [0 0 1] and next to nothing along it. The spins turn the opposite way to k as k goes round the point, in Dresselhaus's pattern. Their component along any one axis makes up at most 50% of their squared length, with each direction of k weighted by its splitting squared. Rashba's pattern makes up 0% of the spins' squared length, with the same weights."]}, "run_times": {"this_property": ["r²SCAN+SOC single point with band energies (12 atoms, 75 k-points, with a search for the band edges over many further k-points): 47 s on 16 vCPUs (AMD EPYC)."]}}